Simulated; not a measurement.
{"formula": "SrLa3Se4", "space_group": "Cmmm", "property": "Bader charges", "method": {"name": "r²SCAN+rVV10, with Bader's analysis of the density", "program": "our DFT code", "known_error": "In our tests on over 100 crystals, our DFT code's and VASP's mean charges of an element differed by 0.01 e in the median, and by about 0.3 e at most, in perchlorates, where our DFT code's match a calculation with all the electrons."}, "notes": ["A Bader charge is not an oxidation state: in a salt it's usually smaller, and in an alloy it also counts how the atoms share the space.", "Our own script averages the atoms' charges, and gives any maximum of the density on a bond between two like atoms of a non-metal or metalloid to those atoms.", "Electrons between the atoms, as in an electride, count as an atom's unless the density has a maximum there."], "values": {"mean_charges_e": {"Sr": 1.42, "La": 1.57, "Se": -1.53}, "mean_basin_volumes_Å3": {"Sr": 18.8, "La": 23.7, "Se": 34.5}}, "structure": {"cell": {"a": 8.666, "b": 12.221, "c": 4.305}, "sites": [["Sr", "2a", 0, 0, 0], ["La", "2b", 0.5, 0, 0], ["La", "4f", 0.25, 0.25, 0.5], ["Se", "4h", 0.2508, 0, 0.5], ["Se", "4i", 0, 0.2499, 0]], "relaxed_in": "r²SCAN+rVV10", "starting_structure": "a calculated one from the Alexandria database"}, "ground_state": {"method": "r²SCAN+rVV10", "program": "our DFT code", "energy_above_hull_meV_per_atom": 32, "magnetic_order": "none"}, "run_times": {"this_property": ["Our DFT code, r²SCAN+rVV10 single point with Bader charges (8 atoms, 384 k-points): 37 s on 4 vCPUs (AMD EPYC)."]}}